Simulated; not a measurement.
{"formula": "C20H12ClFO2S", "space_group": "P-1", "property": "effective masses", "method": {"name": "r²SCAN+rVV10 without spin–orbit coupling or phonons, as the bare bands' conductivity masses, averaged over each edge's carriers at 300 K", "program": "The DFT code and BoltzTraP2 26.3.1", "known_error": "We have no test on crystals of molecules or on bands as narrow as its electrons', whose masses depend strongly on the functional, and whose real carriers often hop as small polarons."}, "notes": ["A carrier's mass is the harmonic mean over directions.", "The distance to the next band is the least at one k-point, among the states within 0.1 eV of the edge.", "A density-of-states mass gives the effective density of states at 300 K, and can lie under the conductivity mass where a band isn't parabolic.", "Coordinates of k are in the reciprocal axes of the conventional cell.", "The remaining notes are on the crystal's structure and ground state.", "In a crystal of molecules, the gap in r²SCAN+rVV10 was typically 35 to 45% narrower than by G₀W₀ in our tests."], "values": {"electron_mass_mₑ": 4.8, "electron_masses_by_direction_mₑ": {"at 18° from [1−1−1]": 3.6, "at 19° from the normal to the ac plane": 4.7, "at 23° from a": 7.5}, "electron_density_of_states_mass_mₑ": 3.9, "effective_density_of_conduction_states_at_300_K_per_cm3": 1.9e+20, "conduction_bottom_at": "zone-boundary point k = (0, 0.5, 0.5)", "distance_to_the_next_conduction_band_eV": 0.07, "hole_mass_mₑ": 2.2, "hole_masses_by_direction_mₑ": {"at 6° from [10−1]": 1.0, "at 10° from [101]": 3.0, "at 2° from the normal to the ac plane": 24}, "hole_density_of_states_mass_mₑ": 3.0, "effective_density_of_valence_states_at_300_K_per_cm3": 1.3e+20, "valence_top_at": "Γ", "distance_to_the_next_valence_band_eV": 0.36}, "structure": {"cell": {"a": 8.248, "b": 9.231, "c": 11.003, "alpha": 73.64, "beta": 84.69, "gamma": 72.71}, "sites": [["C", "2i", 0.0089, 0.4302, 0.2852], ["C", "2i", 0.0167, 0.9779, 0.1939], ["C", "2i", 0.0298, 0.9392, 0.715], ["C", "2i", 0.1097, 0.0509, 0.8632], ["C", "2i", 0.1116, 0.2914, 0.2647], ["C", "2i", 0.1154, 0.5287, 0.6191], ["C", "2i", 0.1244, 0.6347, 0.5008], ["C", "2i", 0.1459, 0.4954, 0.1053], ["C", "2i", 0.2009, 0.3307, 0.1473], ["C", "2i", 0.1984, 0.8867, 0.6781], ["C", "2i", 0.2048, 0.5825, 0.9959], ["C", "2i", 0.2299, 0.3776, 0.6452], ["C", "2i", 0.245, 0.591, 0.4117], ["C", "2i", 0.2787, 0.9975, 0.8285], ["C", "2i", 0.32, 0.2465, 0.0749], ["C", "2i", 0.3235, 0.916, 0.7359], ["C", "2i", 0.3262, 0.4985, 0.9258], ["C", "2i", 0.3557, 0.4404, 0.4418], ["C", "2i", 0.3513, 0.3318, 0.5571], ["C", "2i", 0.3809, 0.334, 0.9663], ["H", "2i", 0.0349, 0.7511, 0.4762], ["H", "2i", 0.0764, 0.1165, 0.9339], ["H", "2i", 0.1495, 0.9372, 0.1688], ["H", "2i", 0.161, 0.7099, 0.9662], ["H", "2i", 0.224, 0.2951, 0.736], ["H", "2i", 0.2532, 0.6714, 0.32], ["H", "2i", 0.2323, 0.8238, 0.6055], ["H", "2i", 0.3757, 0.0226, 0.8722], ["H", "2i", 0.3644, 0.1195, 0.1039], ["H", "2i", 0.3797, 0.5596, 0.8403], ["H", "2i", 0.4426, 0.216, 0.5781], ["H", "2i", 0.4553, 0.878, 0.7076], ["O", "2i", 0.0287, 0.5549, 0.1876], ["O", "2i", 0.2989, -0.0034, 0.3284], ["S", "2i", 0.1318, 0.0974, 0.3613], ["Cl", "2i", 0.4639, 0.7653, 0.1236], ["F", "2i", 0.4733, 0.3979, 0.355]], "relaxed_in": "r²SCAN+rVV10", "starting_structure": "a measured one from the Crystallography Open Database"}, "ground_state": {"method": "r²SCAN+rVV10", "program": "dft", "energy_above_hull_meV_per_atom": 268, "magnetic_order": "none"}, "notes_on_the_results": {"notes": ["The remaining notes are on the crystal's structure and ground state.", "Its volume ends 5% smaller than in the measured structure from which it began. The calculation leaves out thermal and zero-point expansion."]}, "run_times": {"this_property": ["r²SCAN+rVV10 single point with band energies, 5 runs (74 atoms, 18 k-points): from 58 s (bands at 38 k-points) to 3.9 min (bands at 320 k-points) on 16 vCPUs (Intel Xeon), summing to 12 min.", "BoltzTraP2, band interpolation and Boltzmann transport (74 atoms, 4 bands, 557 irreducible k-points): 6 s on 4 vCPUs (AMD EPYC).", "Together these used 3.2 vCPU-hours."]}}